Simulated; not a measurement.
{"formula": "BaSr(CO3)2", "space_group": "C2/c", "property": "Bader charges", "method": {"name": "r²SCAN, with Bader's analysis of the density", "program": "our DFT code", "known_error": "In our tests on over 100 crystals, our DFT code's and VASP's mean charges of an element differed by 0.01 e in the median, and by about 0.3 e at most, in perchlorates, where our DFT code's match a calculation with all the electrons."}, "notes": ["A Bader charge is not an oxidation state: in a salt it's usually smaller, and in an alloy it also counts how the atoms share the space.", "Our own script averages the atoms' charges, and gives any maximum of the density on a bond between two like atoms of a non-metal or metalloid to those atoms.", "The remaining notes are on the crystal's structure and ground state.", "The gap in r²SCAN is typically 20 to 30% too narrow, by our tests."], "values": {"mean_charges_e": {"Ba": 1.68, "Sr": 1.7, "C": 2.34, "O": -1.34}, "mean_basin_volumes_Å3": {"Ba": 24.3, "Sr": 16.8, "C": 3.4, "O": 16.2}}, "structure": {"cell": {"a": 8.672, "b": 10.243, "c": 7.024, "beta": 111.14}, "sites": [["Ba", "4e", 0, 0.1452, 0.25], ["Sr", "4e", 0, 0.5985, 0.25], ["C", "8f", 0.2475, 0.3802, 0.28], ["O", "8f", 0.1074, 0.3809, 0.1302], ["O", "8f", 0.1711, 0.2266, 0.6656], ["O", "8f", 0.1997, 0.0135, 0.6187]], "relaxed_in": "r²SCAN", "starting_structure": "a calculated one from the Alexandria database"}, "ground_state": {"method": "r²SCAN", "program": "our DFT code", "energy_above_hull_meV_per_atom": 15, "magnetic_order": "none"}, "run_times": {"this_property": ["Our DFT code, r²SCAN single point with Bader charges (20 atoms, 144 k-points): 15 s on 16 vCPUs (AMD EPYC)."]}}